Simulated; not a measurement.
{"material": "amorphous Hf₆₁Al₂₂Si₁₇ oxynitride with 38% N", "family": "amorphous high-κ oxides", "design": {"base": "Hf", "second": "Al", "second_percent": 22, "third": "Si", "third_percent": 17, "fourth": null, "fourth_percent": 0, "nitrogen": 38}, "nominal_atomic_percent": {"Al": 8.5, "Hf": 23.57, "N": 23.32, "O": 38.05, "Si": 6.57}, "method": "One cell of this glass, which learned potentials quenched from the melt and DFT then relaxed. One cell's values scatter about the glass's. Springs kept the hot anions from pairing. So fast a quench leaves more disorder than a real glass has, and the composition may really crystallise or unmix. VASP then calculated the cells in r²SCAN+rVV10 at one k-point, without spin. A cell counts as relaxed if no force is over 0.15 eV/Å. A learned potential proposes how the ions follow a strain or a field, and directions in which it slides are pinned. That can leave one cell's modulus a fifth too high. The moduli are Voigt's averages, an upper bound. Neighbours are counted within 1.32 times the cation's usual distance to its three nearest anions, and their means are over the cations. The mean bond length averages each kind of bond's median. The formation energy is from the elements' crystals and molecules, whose runs had their own cutoff and k-meshes, with no correction. The electrons' responses are plain r²SCAN's. The spectrum is of independent electrons on a finer mesh, with the empty bands raised by HSE06's shift. Tauc's line is fitted where α is 30,000 to 200,000 per cm, and no gap is given where it ends well below the cells' lowest transitions. The index is at 633 nm, from ε∞ in a finite field, with that spectrum's dispersion.", "check_against_measurements": {"summary": "Against measurements on dense films and bulk glasses of oxides and oxynitrides, this method's mean error, and its root-mean-square error in a change, were: density 1% low and 5% (45 cases); Young's modulus 18% low and 21% (29 cases); index 1% high and 3% (34 cases); dielectric constant κ 3% low and 37% (76 cases); Tauc gap 13% low and 23% (31 cases, and 1 with no value). Over amorphous materials of all sorts, they were 1% high and 2% for 50 bond lengths, and 1% high and 13% for 53 coordination numbers. No formation energy or thermal conductivity was compared.", "properties": {"density": {"bar": "met", "least_change_taken_as_resolved": "12%"}, "Young's modulus": {"bar": "missed, with an error in a change of 21% (23% among films), against a bar of 11% and 64% for predicting no change", "least_change_taken_as_resolved": "26%"}, "refractive index": {"bar": "missed, with an error in a change of 4.1% among films, against a bar of 3.5% and 19% for predicting no change", "least_change_taken_as_resolved": "7%"}, "dielectric constant κ": {"bar": "missed, with an error in a change of 37% (45% among films), against a bar of 15% and 90% for predicting no change", "least_change_taken_as_resolved": "57%"}, "Tauc gap": {"bar": "missed, with an error in a change of 23%, against a bar of 9% and 39% for predicting no change", "least_change_taken_as_resolved": "26%"}, "mean bond length": {"bar": "missed, with an error in a change of 2.7% among films, against a bar of 2% and 22% for predicting no change", "least_change_taken_as_resolved": "4%"}, "mean coordination number": {"bar": "missed, with an error in a change of 13% (15% among films), against a bar of 10% and 69% for predicting no change", "least_change_taken_as_resolved": "17%"}}}, "atoms_in_the_cell": {"Al": 8, "Hf": 24, "N": 24, "O": 38, "Si": 7}, "density_g_per_cm3": 7.692, "youngs_modulus_gpa": 164.113, "mean_coordination": 5.385, "mean_bond_length_angstrom": 2.022, "formation_energy_ev_per_atom": -2.686, "bulk_modulus_gpa": 150.078, "shear_modulus_gpa": 62.27, "failures": [], "structure_from_the_learned_potential": {"cubic_cell_side_angstrom": 10.701, "positions_angstrom": {"Al": [[10.256, 7.21, 5.812], [6.725, 2.73, 4.134], [2.509, 7.143, 3.701], [8.829, 5.725, 7.588], [8.686, 8.683, 3.246], [4.114, 0.914, 4.997], [0.354, 1.271, 10.585], [3.804, 9.742, 7.944]], "Hf": [[3.774, 6.837, 6.819], [7.356, 5.73, 4.576], [9.881, 3.363, 5.515], [0.285, 0.456, 2.749], [5.335, 8.167, 4.177], [5.062, 7.806, 0.98], [1.761, 5.815, 0.587], [6.947, 0.239, 2.779], [1.625, 1.193, 7.597], [2.098, 4.049, 8.202], [4.642, 4.828, 2.521], [1.67, 9.369, 5.777], [6.417, 2.889, 0.721], [3.02, 2.266, 0.945], [0.771, 7.431, 8.598], [2.464, 9.565, 0.033], [2.256, 3.993, 5.113], [7.581, 5.951, 1.309], [8.761, 3.091, 9.348], [10.389, 6.215, 3.058], [5.088, 2.432, 8.419], [5.696, 10.586, 10.365], [9.579, 3.343, 2.018], [9.5, 10.167, 7.836]], "N": [[7.737, 0.098, 6.82], [5.231, 6.325, 8.366], [9.496, 7.806, 1.789], [5.695, 5.167, 0.573], [9.683, 8.506, 9.537], [3.652, 8.216, 2.477], [1.195, 7.859, 10.663], [8.625, 5.091, 2.976], [3.112, 0.219, 1.524], [7.869, 7.312, 7.869], [6.104, 6.709, 2.757], [1.644, 9.983, 3.739], [2.452, 8.183, 7.661], [0.887, 3.101, 6.711], [0.277, 10.258, 0.793], [4.356, 9.043, 10.181], [5.201, 0.381, 8.335], [5.901, 6.764, 5.7], [7.338, 9.726, 9.174], [8.558, 4.924, 5.969], [3.078, 0.017, 6.383], [5.438, 8.818, 7.166], [6.836, 2.824, 9.409], [2.835, 5.124, 6.685]], "O": [[6.95, 0.933, 0.866], [10.518, 6.194, 7.209], [0.061, 4.884, 1.408], [3.227, 2.374, 4.573], [0.434, 4.662, 4.401], [6.15, 2.453, 6.671], [2.881, 4.304, 1.421], [8.872, 2.477, 7.372], [7.225, 7.429, 10.636], [3.26, 5.475, 3.89], [3.386, 7.941, 5.083], [9.044, 7.396, 4.496], [5.975, 4.279, 4.087], [7.569, 2.426, 2.597], [1.27, 5.531, 9.329], [0.308, 0.177, 6.424], [1.008, 1.993, 1.584], [7.084, 9.169, 3.921], [3.968, 4.159, 9.319], [8.125, 2.216, 5.091], [3.658, 6.454, 10.647], [1.49, 6.714, 2.347], [0.915, 7.349, 4.703], [2.37, 10.543, 9.012], [10.507, 8.618, 6.866], [1.708, 2.359, 9.847], [5.828, 1.247, 4.246], [9.59, 2.19, 0.282], [10.247, 2.252, 3.664], [8.119, 4.096, 0.655], [4.822, 2.875, 2.061], [4.641, 1.789, 10.457], [10.484, 0.836, 8.887], [6.05, 9.505, 1.562], [3.245, 2.437, 7.579], [9.017, 10.433, 3.005], [9.073, 4.955, 9.085], [4.356, 10.155, 3.933]], "Si": [[3.136, 9.866, 2.859], [6.256, 7.278, 7.341], [4.762, 5.52, 9.796], [6.446, 10.092, 7.72], [7.993, 8.162, 9.38], [10.399, 8.644, 0.467], [7.615, 1.766, 6.58]]}}, "structure_relaxed_by_dft": {"cubic_cell_side_angstrom": 10.678, "positions_angstrom": {"Al": [[10.218, 7.216, 5.811], [6.675, 2.719, 4.096], [2.505, 7.148, 3.693], [8.813, 5.681, 7.58], [8.658, 8.653, 3.238], [4.094, 0.911, 5.01], [0.362, 1.266, 10.594], [3.778, 9.712, 7.978]], "Hf": [[3.752, 6.84, 6.803], [7.339, 5.713, 4.576], [9.857, 3.344, 5.499], [0.291, 0.467, 2.76], [5.312, 8.149, 4.151], [5.083, 7.813, 0.934], [1.74, 5.796, 0.598], [6.958, 0.244, 2.771], [1.619, 1.207, 7.601], [2.077, 4.057, 8.194], [4.631, 4.82, 2.508], [1.647, 9.36, 5.78], [6.437, 2.892, 0.691], [3.045, 2.273, 0.947], [0.753, 7.422, 8.579], [2.458, 9.527, 0.06], [2.25, 4.001, 5.097], [7.605, 5.945, 1.295], [8.82, 2.997, 9.316], [10.388, 6.21, 3.076], [5.08, 2.45, 8.379], [5.7, 10.604, 10.325], [9.546, 3.348, 2.03], [9.44, 10.175, 7.826]], "N": [[7.691, 0.092, 6.759], [5.214, 6.292, 8.364], [9.449, 7.776, 1.771], [5.714, 5.102, 0.559], [9.659, 8.512, 9.519], [3.645, 8.209, 2.456], [1.178, 7.834, 10.652], [8.612, 5.082, 2.963], [3.149, 0.221, 1.523], [7.853, 7.27, 7.863], [6.094, 6.687, 2.722], [1.644, 9.959, 3.74], [2.427, 8.179, 7.653], [0.886, 3.114, 6.694], [0.298, 10.233, 0.806], [4.352, 9.034, 10.115], [5.169, 0.39, 8.287], [5.884, 6.754, 5.679], [7.334, 9.723, 9.112], [8.528, 4.901, 5.96], [3.055, 0.027, 6.394], [5.415, 8.774, 7.165], [6.883, 2.702, 9.363], [2.828, 5.123, 6.676]], "O": [[6.97, 0.916, 0.864], [10.489, 6.179, 7.189], [0.061, 4.885, 1.409], [3.212, 2.372, 4.549], [0.431, 4.656, 4.386], [6.135, 2.475, 6.642], [2.871, 4.29, 1.431], [8.877, 2.433, 7.315], [7.195, 7.438, 10.612], [3.262, 5.488, 3.886], [3.369, 7.931, 5.079], [9.016, 7.376, 4.49], [5.952, 4.273, 4.061], [7.553, 2.429, 2.578], [1.275, 5.544, 9.31], [0.293, 0.194, 6.437], [1.047, 1.984, 1.584], [7.064, 9.142, 3.896], [3.939, 4.144, 9.322], [8.086, 2.239, 5.045], [3.67, 6.433, 0.003], [1.493, 6.723, 2.341], [0.907, 7.338, 4.703], [2.315, 10.51, 9.027], [10.461, 8.615, 6.861], [1.683, 2.357, 9.806], [5.8, 1.23, 4.229], [9.567, 2.153, 0.344], [10.237, 2.236, 3.669], [8.125, 4.087, 0.623], [4.827, 2.857, 2.048], [4.653, 1.799, 10.409], [10.382, 0.886, 8.907], [6.029, 9.506, 1.553], [3.232, 2.439, 7.563], [9.023, 10.395, 3.0], [9.103, 4.873, 9.049], [4.338, 10.115, 3.97]], "Si": [[3.142, 9.851, 2.863], [6.242, 7.236, 7.33], [4.763, 5.487, 9.8], [6.407, 10.073, 7.67], [7.975, 8.159, 9.351], [10.368, 8.629, 0.476], [7.59, 1.761, 6.531]]}}, "run_times": ["melt and quench on the learned potential PET-MAD-S 1.6 (with VASP's single points, to correct its pressure), 6 runs (96 to 101 atoms): 3,044 to 4,038 s each on 4 vCPUs (Intel Xeon).", "r²SCAN+rVV10 relaxation in VASP, 6 runs (96 to 101 atoms): 240 to 3,306 s each on 16 vCPUs (AMD EPYC, Intel Xeon).", "r²SCAN response to a field in VASP, 4 runs (96 to 101 atoms): 897 to 4,258 s each on 16 vCPUs (AMD EPYC, Intel Xeon).", "r²SCAN+rVV10 force constants in VASP, 4 runs (96 to 101 atoms): 452 to 1,312 s each on 16 vCPUs (AMD EPYC, Intel Xeon).", "r²SCAN+rVV10 elastic constants in VASP, 6 runs (96 to 101 atoms): 728 to 1,534 s each on 16 vCPUs (AMD EPYC, Intel Xeon).", "HSE06 levels in VASP, 4 runs (96 to 101 atoms): 210 to 350 s each on 16 vCPUs (AMD EPYC).", "r²SCAN optical spectrum in VASP, 4 runs (96 to 101 atoms): 488 to 1,264 s each on 16 vCPUs (AMD EPYC, Intel Xeon)."]}